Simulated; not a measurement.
{"formula": "Mn3PdO8", "space_group": "R-3m", "property": "lattice thermal conductivity", "of": {"temperature_K": 600}, "method": {"name": "the phonons' Boltzmann equation with three-phonon, four-phonon and isotope scattering but none by spins, and wave-like tunnelling between branches, on forces from r²SCAN+U+rVV10", "program": "The DFT code, phono3py 4.13 and FourPhonon 1.3, with our own scripts for the force constants", "known_error": "In our test of r²SCAN+rVV10 near 300 K on 14 crystals of layers or chains, and none of molecules, it was typically a factor of 1.4 from the measured value, and mostly too high. None of those was a metal or a magnet, or held hydrogen."}, "notes": ["The conductivity is a mean over directions, for the perfect lattice as it is at 0 K, whether or not that survives to this temperature.", "The force constants were fitted to the forces in 90 randomly displaced supercells, with Born charges found by perturbation theory with PBEsol+U, on the crystal as relaxed in that, with a U of 3.9 eV on Mn.", "Across weak bonds the value is the least sure: in three layered crystals, other random supercells moved it by 11 to 24%, and the ratio of the best direction to the worst by up to 37%.", "The forces are those of the ferromagnetic state that was calculated, at 0 K. Heat that the spins carry is left out, and so is their scattering of phonons. That scattering would lower the lattice's part, above all where the spins are disordered. In our test at 300 K, MnF₂, MnO and MnTe, and NiO and Fe₂O₃ with a U, came out at 0.7 to 1.4 times their measured conductivities, but Cr₂O₃ at 3.4 times.", "The strongest bonds set the cubic forces' share, which says little of a loosely held atom.", "The carriers' medians are weighted by the heat that each mode carries, and that of the free path needn't be the product of the other two. These medians follow whichever modes still carry the heat, so more scattering can raise them.", "The carriers' speed along a direction is only its part that way, and the figures that name no direction are of the mean.", "Branches are counted from the lowest at each wavevector.", "The phonons' mesh has 729 wavevectors, and a listed mode's share of the heat is that of all its equivalent wavevectors together. The modes nearest Γ also stand for the longer waves that the mesh misses, so their shares, and those of the lowest frequencies, depend on the mesh.", "Tunnelling between branches is in the conductivity, and is left out of the shares of the heat and of the medians.", "The crystal is taken as perfectly ordered, and any mixing of its elements on one kind of site, as in a solid solution, would usually lower the conductivity, and greatly if their masses differ widely.", "An element's sites are numbered in the order in which the structure lists them.", "The heat capacity and the diffusivity too are the vibrations' alone.", "Wavevectors q are in the reciprocal axes of the conventional cell.", "The remaining notes are on the crystal's structure and ground state.", "In our tests on oxides, the gap in r²SCAN with a U missed measured ones by 0.5 eV on average, and was about as often too wide as too narrow.", "r²SCAN+U+rVV10 can choose the wrong magnetic order, or give one to a crystal that really has none."], "caution": "The crystal's structure or ground state is in some doubt; see the notes after the results.", "structure": {"cell": {"a": 5.818, "c": 13.163}, "sites": [["Mn", "9d", 0.5, 0, 0.5], ["Pd", "3b", 0, 0, 0.5], ["O", "6c", 0, 0, 0.2384], ["O", "18h", 0.1604, 0.8396, 0.0937]], "relaxed_in": "r²SCAN+U+rVV10 (U = 1.7 eV on Mn)", "starting_structure": "a calculated one, made by putting other elements into a structure from the Materials Project or the Crystallography Open Database and relaxing it with the learned potential PET-OMat"}, "values": {"conductivity_W_per_m_K": 35, "conductivity_by_axis_W_per_m_K": {"a": 51, "b": 51, "c": 2.5}, "isotopically_pure_conductivity_W_per_m_K": 35, "conductivity_in_100_nm_grains_W_per_m_K": 22, "conductivity_by_axis_within_one_100_nm_grain_W_per_m_K": {"a": 32, "b": 32, "c": 1.6}, "frequency_below_which_heat_is_carried_in_100_nm_grains_cm-1": {"50%": 139, "90%": 292}, "percent_of_heat_by_the_lowest_three_branches_in_100_nm_grains": 60, "lattice_thermal_diffusivity_mm2_per_s": 10, "isochoric_heat_capacity_MJ_per_m3_K": 3.49, "heat_carriers": {"median_free_path_nm": 43, "median_speed_km_per_s": 4.4, "median_lifetime_ps": 8.9, "percent_of_heat_capacity_that_carries_half_the_heat": 3.3}, "heat_carriers_along_the_best_direction": {"median_speed_km_per_s": 3.7, "median_lifetime_ps": 8.8, "percent_of_heat_capacity_that_carries_half_the_heat": 2.0}, "heat_carriers_along_the_worst_direction": {"median_speed_km_per_s": 1.5, "median_lifetime_ps": 19, "percent_of_heat_capacity_that_carries_half_the_heat": 0.27}, "frequency_below_which_heat_is_carried_cm-1": {"50%": 117, "90%": 253}, "percent_of_heat_by_frequency_cm-1": {"0 to 50": 10, "50 to 100": 29, "100 to 150": 26, "150 to 200": 18, "200 to 250": 5, "250 to 300": 5, "300 to 350": 2, "over 350": 4}, "percent_of_heat_by_branch": {"1": 14, "2": 25, "3": 31, "4": 9, "5": 4, "6": 2, "7 to 36": 15}, "modes_that_carry_the_most_heat": [{"branch": 3, "at": "q = (1/9, 0, 0)", "equivalent_wavevectors": 6, "frequency_cm-1": 61, "speed_km_per_s": 8.2, "lifetime_ps": 41, "percent_of_heat": 3.5}, {"branch": 3, "at": "q = (1/9, 0, 1/3)", "equivalent_wavevectors": 6, "frequency_cm-1": 63, "speed_km_per_s": 7.9, "lifetime_ps": 35, "percent_of_heat": 2.8}, {"branch": 3, "at": "q = (0, 1/9, 1/3)", "equivalent_wavevectors": 6, "frequency_cm-1": 62, "speed_km_per_s": 7.9, "lifetime_ps": 32, "percent_of_heat": 2.6}, {"branch": 2, "at": "q = (1/9, 0, 0)", "equivalent_wavevectors": 6, "frequency_cm-1": 38, "speed_km_per_s": 5.1, "lifetime_ps": 57, "percent_of_heat": 1.9}, {"branch": 2, "at": "q = (0, 1/9, 1/3)", "equivalent_wavevectors": 6, "frequency_cm-1": 41, "speed_km_per_s": 4.9, "lifetime_ps": 47, "percent_of_heat": 1.6}, {"branch": 3, "at": "q = (1/9, 1/9, 1/3)", "equivalent_wavevectors": 12, "frequency_cm-1": 105, "speed_km_per_s": 7.8, "lifetime_ps": 12, "percent_of_heat": 1.5}, {"branch": 2, "at": "q = (1/9, 0, 1/3)", "equivalent_wavevectors": 6, "frequency_cm-1": 39, "speed_km_per_s": 4.9, "lifetime_ps": 44, "percent_of_heat": 1.4}, {"branch": 3, "at": "q = (1/9, 1/9, 2/3)", "equivalent_wavevectors": 12, "frequency_cm-1": 107, "speed_km_per_s": 7.5, "lifetime_ps": 9.8, "percent_of_heat": 1.1}], "heat_capacity_weighted_anharmonic_linewidth_percent_of_frequency": 0.78, "cubic_forces_at_classical_thermal_displacements_percent_of_harmonic": 18, "four_phonon_percent_of_heat_carrying_phonons_scattering": 7, "tunnelling_percent_of_conductivity": 2}, "ground_state": {"method": "r²SCAN+U+rVV10", "program": "dft", "energy_above_hull_meV_per_atom": 81, "magnetic_order": "ferromagnetic", "kind_of_order_is_decided_in_this_method": false}, "notes_on_the_results": {"notes": ["The conductivity would be 10% higher without four-phonon scattering, and 13% lower in the relaxation-time approximation.", "Our own correction for the longest sound waves, which phono3py's mesh samples poorly, gives 6% of the conductivity.", "The grains' walls are taken to scatter every phonon. The conductivity in grains includes 0.74 W/(m K) of tunnelling, which was calculated again with the walls' scattering added to the modes' widths. The values by axis within one grain include tunnelling.", "By the fitted force constants, the lowest optical mode at Γ is 180 cm⁻¹, moving the atoms mostly along c, with 55% of its kinetic energy on Pd, 25% on Mn and 20% on O (13% on O2); and the lowest mode of the waves that double the cell, at q = (0, 0, 3/2), is 40 cm⁻¹, moving the atoms mostly perpendicular to c, with 42% of its kinetic energy on Mn, 31% on O (23% on O2) and 27% on Pd. A mode can be low because its atoms are heavy, so these shares needn't show which atom is held most loosely.", "A separate calculation of its harmonic spectrum, by frozen waves, found no imaginary mode at its own wavevectors.", "The remaining notes are on the crystal's structure and ground state.", "The magnetic order is undecided, since the lowest states are too close to rank with confidence.", "The gap depends on the order: in r²SCAN+U+rVV10 and on the same k-points, another state, with opposed spins and no net moment, has a gap that is 0.13 eV wider."]}, "run_times": {"this_property": ["Drawing of randomly displaced supercells: 1 s on 4 vCPUs (AMD EPYC).", "r²SCAN+U+rVV10 single point, 94 runs (spin-polarised): from 8 s (36 atoms, 12 k-points) to 73 s (60 atoms, 25 k-points) on 16 vCPUs, summing to 40 min.", "PBEsol+U single point (12 atoms, 4×4×4 k-mesh, spin-polarised): 5 s on 4 vCPUs (AMD EPYC).", "PBEsol+U relaxation, 2 runs (12 atoms, 4×4×4 k-mesh, spin-polarised): 11 s (2 steps) and 12 s (10 steps) on 4 vCPUs.", "PBEsol+U relaxation (12 atoms, 320 k-points, spin-polarised, 2 steps): 8 s on 16 vCPUs (Intel Xeon).", "PBEsol+U single point with band energies, 3 runs (12 atoms, 320 k-points, spin-polarised): from 22 s (bands at 32 k-points) to 29 s (bands at 60 k-points) on 4 vCPUs (Intel Xeon), summing to 80 s.", "PBEsol+U DFPT permittivity and Born charges with their ground state (12 atoms, 5×5×5 k-mesh, further k-points of its own for the field's response, spin-polarised): 26 s on 16 vCPUs (Intel Xeon).", "phono3py and FourPhonon, phonon Boltzmann transport with three-phonon scattering and randomly sampled four-phonon processes, after a fit of force constants to given forces (12 atoms, 729 three-phonon q-points): 4.0 min on 16 vCPUs (Intel Xeon).", "Together these used 12 vCPU-hours."]}}